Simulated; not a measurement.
{"formula": "YbGa2Al2", "space_group": "I4/mmm", "property": "surface energy and work function", "of": {"face": "(0 0 1)", "termination": "half a plane of Al, with Ga at 1.51 Å beneath it as cut"}, "method": {"name": "r²SCAN on a slab", "program": "dft", "known_error": "In our r²SCAN tests, work functions were 0.2 eV too low on average and up to 0.7 (37 faces of 16 crystals), and five elements' mean surface energies within 21% of measurement; compounds' are untested."}, "notes": ["The surface stress is rough: in our test on one face of a metal, it went from 0.8 to 1.9 N/m with the mesh and the thickness.", "The cut leaves half of one plane on each side, and a face that ends in a whole plane can have very different values.", "The cut breaks 22.9 Ga–Al (2.58 Å), 22.9 Yb–Al (3.43 Å) and 11.5 Al–Al (2.96 Å) bonds per nm², for the two new faces together.", "The slab is bare and stoichiometric. A learned potential (PET-OMat) chose its cut and starting positions, from which r²SCAN relaxed it, with its middle held. A reconstruction may have been missed, and no other thickness was tried.", "The values leave out spin–orbit coupling.", "The remaining notes are on the crystal's structure and ground state.", "r²SCAN binds trivalent Yb too weakly, by about 0.6 eV for each Yb atom beyond its usual error, and divalent YbCl₂ by 0.4, in our tests against measurement. It also puts Yb's filled 4f levels too high, which narrows the gap of a compound of divalent Yb or closes it."], "caution": "Some of these results are doubtful; see the notes after them.", "structure": {"cell": {"a": 4.179, "c": 10.897}, "sites": [["Yb", "2a", 0, 0, 0], ["Ga", "4e", 0, 0, 0.3884], ["Al", "4d", 0, 0.5, 0.25]], "relaxed_in": "r²SCAN", "starting_structure": "a calculated one from the Materials Project", "slab": {"atoms": 30, "thickness_A": 16.3, "surface_cell": {"a": 4.18, "b": 8.36, "gamma": 90.0}}}, "values": {"surface_energy_J_per_m2": 1.33, "work_function_eV": 3.98, "tensile_surface_stress_averaged_over_directions_N_per_m": 0.7, "outer_atoms_move_out_from_slab_middle_A": {"Al": -0.98}}, "ground_state": {"method": "r²SCAN", "program": "dft", "energy_above_hull_meV_per_atom": 0, "magnetic_order": "none"}, "notes_on_the_results": {"notes": ["Relaxing forms new Ga–Ga bonds of 2.65 Å.", "It moves Ga atoms by up to 1.6 Å, so the values are of a face that has rearranged, and may no longer end as it was cut.", "Another cut of this face gives 0.94 J/m².", "The remaining notes are on the crystal's structure and ground state.", "Spin–orbit coupling takes the ground state's density of states at the Fermi level from 0.32 to 0.42 per eV per atom."]}, "run_times": {"this_property": ["The learned potential PET-OMat, first guess at the structure, which DFT may not use (5 atoms): 8 s on 4 vCPUs (Intel Xeon).", "The learned potential PET-OMat, screening and relaxations of candidate slabs, 3 runs (at most 112 atoms): from 38 s (1 face) to 3.2 min (12 faces) on 16 vCPUs, summing to 4.6 min.", "r²SCAN relaxation in a fixed cell, 5 runs (cell with vacuum): from 37 s (40 atoms, 36 k-points, 6 steps) to 54 s (20 atoms, 81 k-points, 6 steps) on 16 vCPUs (AMD EPYC), summing to 3.6 min.", "r²SCAN single point, 7 runs: from 16 s (10 atoms, 1,105 k-points) to 71 s (30 atoms, 91 k-points, cell with vacuum) on 16 vCPUs (AMD EPYC), summing to 4.6 min.", "r²SCAN single point, 2 runs (5 atoms): 43 s (2,873 k-points) and 60 s (2,184 k-points) on 4 vCPUs (AMD EPYC).", "Together these used 3.6 vCPU-hours.", "These runs were for 5 cuts of its faces together."]}}